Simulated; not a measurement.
{"material": "amorphous SiO₂/largely crystalline HfO₂ with an oxide layer of 75% Ta and 25% Gd", "family": "dipole layers between amorphous silica and largely crystalline hafnia", "design": {"dopant": "Gd", "codopant": "Ta", "share": 75}, "added_cations_1e14_per_cm2": {"Gd": 1.81, "Ta": 5.44}, "method": "Learned potentials made this structure. NEP89 quenched the two films, and PET-MAD relaxed them, and then, with every mass set to 25 u, melted the middle of the stack at 5000 K, held it at 3200 K for 4.5 ps, cooled it to 1400 K in 9 ps and then to 100 K, and relaxed it. r²SCAN in VASP at 420 eV (PAW, Γ point, dipole correction) then relaxed it for up to 12 steps, towards 0.12 eV/Å. Atoms tagged 0 stayed where the potentials put them, and those tagged 2 moved as one body. A threshold shift is the vacuum step of a blank, which is the same stack with a layer of HfO₂, less this stack's. The learned potential is poor for open 4f shells, so it melted Y in place of Gd, and only the DFT relaxation tells the two apart. There Gd is trivalent, with its 4f electrons held in the core, so their levels are left out of the gap. Our DFT code has no PAW file of Eu, Gd or Yb with 4f in the core, so VASP calculated these cells. The undoped ones are our DFT code's.", "check_against_measurements": "This method missed its check: for six elements, differences between mean shifts were 0.32 V off, where 0.25 was allowed and predicting no change gives 0.44. That supports a large change's direction, and not its size. The other quantities are unchecked. Measured with Gd alone, in other stacks: about −0.35 V from a cap of unknown dose, though +0.11 V without the gate's silicon overlayer (Caraveo-Frescas et al., Applied Physics Letters, 2012).", "limits": "There is no silicon channel, gate metal or fixed charge, and the layer was put at the interface by hand. The potentials have no explicit long-range electrostatics. PET-MAD's energies favour large dipoles more than r²SCAN's do, so it probably exaggerates differences between layers. The slab's free faces can set its gap. The melt's height is fixed by an assumed volume for each oxide, which the added thickness mostly repeats.", "note": "This is one small glass. Its step scatters from glass to glass by 0.6 to 1.2 V, depending on the layer, so only the mean of many is a prediction. A state's shares are of its weight inside VASP's PAW spheres, and another division would give other shares.", "zero_of_the_shifts": "The blank only adds HfO₂ to HfO₂, which should shift nothing, yet its vacuum step lies 0.26 ± 0.05 V from that of the stack with no layer, for an unknown cause. So the zero of these shifts is unsure by about that much, and those from the blank were mostly more negative than the measured ones. This layer's mean shift is negative from the blank and positive from the stack with no layer, so the calculation doesn't show which way it moves a threshold.", "threshold_shift_of_all_cells_V": {"mean": -0.2, "standard_error": 0.069, "cells": 125, "mean_from_the_stack_with_no_layer": 0.067}, "r2SCAN": {"vacuum_step_hafnia_less_silica_eV": -1.883, "slab_gap_eV": 3.456, "highest_filled_state_shares": {"O": 0.93, "Si": 0.0, "Hf": 0.0, "Gd": 0.06, "Ta": 0.0}, "lowest_empty_state_shares": {"O": 0.12, "Si": 0.0, "Hf": 0.26, "Gd": 0.0, "Ta": 0.62}, "threshold_shift_V": 0.054, "largest_force_left_eV_per_angstrom": 0.2, "dopants": {"Gd": {"effective_coordination_number": 4.4, "oxygen_bond_angstrom": 2.223, "share_of_its_oxygens_on_Si": 0.6, "share_of_its_oxygens_on_Hf": 0.3}, "Ta": {"effective_coordination_number": 5.13, "oxygen_bond_angstrom": 1.953, "share_of_its_oxygens_on_Si": 0.2, "share_of_its_oxygens_on_Hf": 0.7}}, "Si_O_Si_bridges": 42, "oxygens_on_one_Si": 12, "O_O_bonds": 0}, "structure_from_the_learned_potentials": {"cell_angstrom": [10.5, 10.5, 30.0], "elements": "O O Si O O Si O O O O Si Si O Si O O Si Si Si O Si O O O Si Si O O O O Si Si O O O O Si O O O O O Si O Si Si O Si O O O O Si O O O O O O O O Si O Si Si Si O O Si O O O O O Hf O O O O O O Hf Hf Hf Hf O Hf Hf O O O O O O O Hf O Hf O O O O O O Hf O Hf Hf O O Hf O Hf O O O O O Hf Hf Hf O O Hf O O O Hf O O O Hf Hf O O Hf O O O O Hf Hf O O O O O O Gd O O O O O O Ta O O Ta Ta O Ta O O Gd Ta O O Ta O", "tags": "10011100110111100111001010010100011010000001010000110001011001111111010121122121211112211111222221211221122211222122111111112222111221221211222211111111111111111111111111", "positions_angstrom": [[7.9, 3.221, 12.566], [4.109, 6.675, 7.579], [1.584, 4.051, 8.102], [1.009, 9.923, 14.174], [4.936, 6.983, 10.945], [7.651, 3.694, 10.971], [2.352, 7.379, 5.826], [8.678, 5.124, 7.719], [4.079, 1.664, 10.425], [10.479, 0.153, 8.97], [1.629, 8.667, 6.546], [6.528, 3.05, 13.589], [9.246, 0.825, 18.787], [1.143, 9.525, 9.314], [5.054, 10.425, 14.806], [1.655, 8.47, 8.172], [7.398, 9.168, 8.635], [2.276, 5.817, 13.523], [5.263, 8.502, 11.558], [4.519, 4.31, 10.86], [3.836, 0.393, 6.404], [2.869, 3.189, 7.634], [0.395, 7.764, 15.304], [0.127, 3.354, 7.938], [1.028, 4.66, 11.107], [7.943, 5.652, 6.355], [7.91, 9.407, 5.535], [2.466, 10.173, 9.936], [6.96, 10.434, 7.715], [0.153, 8.961, 10.554], [5.672, 6.67, 7.999], [6.789, 10.482, 6.094], [5.194, 10.15, 5.854], [1.796, 7.425, 13.236], [4.067, 4.195, 18.941], [5.534, 3.272, 6.76], [1.653, 8.492, 14.529], [0.074, 8.82, 6.058], [6.182, 8.06, 8.694], [6.534, 6.389, 6.667], [7.602, 4.289, 5.483], [2.514, 9.981, 6.152], [3.943, 3.288, 6.405], [4.98, 9.669, 10.365], [9.007, 8.393, 6.261], [4.521, 8.932, 14.386], [3.984, 0.674, 8.009], [2.973, 6.073, 6.573], [8.116, 2.613, 7.386], [3.692, 1.853, 5.65], [9.572, 0.762, 11.571], [1.74, 4.282, 9.693], [9.042, 3.619, 8.234], [3.614, 4.779, 5.75], [7.008, 1.477, 5.45], [2.27, 5.135, 12.092], [8.846, 6.849, 5.708], [0.051, 5.929, 10.951], [5.267, 2.58, 12.67], [8.65, 8.45, 7.859], [5.913, 5.393, 8.967], [3.952, 0.255, 9.638], [8.072, 9.715, 10.0], [9.561, 10.309, 10.333], [5.016, 2.779, 11.078], [5.542, 5.53, 10.558], [6.994, 5.173, 11.239], [8.802, 3.588, 9.851], [7.038, 2.917, 6.22], [6.717, 8.348, 12.254], [1.665, 5.462, 7.324], [6.973, 1.841, 14.532], [0.443, 5.974, 24.544], [9.097, 7.703, 18.882], [7.929, 4.135, 20.334], [8.083, 7.715, 22.535], [5.363, 0.72, 22.73], [6.501, 2.688, 10.406], [8.128, 2.463, 24.49], [9.223, 9.462, 20.86], [0.438, 2.474, 24.549], [2.645, 7.573, 20.377], [10.368, 9.44, 19.006], [9.221, 2.393, 17.356], [10.358, 6.019, 19.022], [0.436, 9.477, 24.55], [6.836, 4.214, 24.117], [7.796, 7.728, 20.384], [6.735, 9.675, 20.246], [6.338, 7.602, 18.881], [1.051, 7.774, 19.242], [3.912, 7.618, 18.87], [8.083, 4.212, 22.532], [8.128, 9.46, 24.495], [5.362, 4.22, 22.727], [1.585, 7.725, 24.121], [0.113, 0.722, 22.733], [8.089, 0.82, 20.445], [2.833, 7.731, 22.534], [9.127, 2.511, 20.986], [6.76, 2.27, 20.029], [8.083, 0.712, 22.537], [5.362, 7.723, 22.729], [7.684, 9.64, 15.58], [2.765, 4.053, 20.438], [0.111, 7.724, 22.734], [4.247, 2.47, 23.016], [6.834, 7.715, 24.12], [0.092, 9.646, 17.123], [1.501, 5.583, 20.177], [1.583, 0.724, 24.124], [8.132, 5.959, 24.49], [9.499, 2.469, 23.018], [5.653, 10.218, 17.402], [5.686, 2.468, 24.544], [2.879, 9.476, 24.494], [0.317, 3.425, 11.834], [6.659, 5.918, 20.6], [5.439, 2.604, 18.438], [7.522, 7.856, 14.131], [9.82, 9.863, 15.348], [4.987, 3.004, 16.525], [4.134, 0.877, 19.036], [5.142, 9.328, 19.06], [2.834, 4.223, 22.531], [2.884, 5.975, 24.485], [2.881, 2.478, 24.493], [9.501, 5.969, 23.018], [9.196, 4.16, 18.762], [6.097, 4.357, 14.439], [4.019, 5.974, 20.81], [9.497, 9.472, 23.021], [6.832, 0.715, 24.121], [1.487, 10.178, 19.998], [5.69, 5.968, 24.541], [4.251, 5.971, 23.012], [0.684, 2.674, 17.367], [0.113, 4.219, 22.733], [9.185, 5.942, 20.824], [1.254, 2.508, 14.521], [1.588, 4.222, 24.119], [4.246, 9.472, 23.02], [5.686, 9.468, 24.548], [2.834, 0.729, 22.538], [8.266, 6.978, 15.98], [2.839, 4.316, 16.283], [6.508, 4.391, 18.736], [1.022, 5.302, 14.458], [10.205, 7.523, 12.225], [5.143, 5.856, 17.09], [1.718, 2.372, 20.109], [4.227, 8.895, 12.766], [9.551, 4.069, 15.674], [3.877, 9.418, 20.828], [9.423, 1.293, 15.619], [1.127, 3.699, 15.853], [4.067, 2.473, 21.008], [5.629, 7.851, 14.782], [2.835, 0.9, 20.444], [4.633, 4.72, 15.735], [7.141, 1.872, 17.299], [6.506, 0.531, 15.894], [3.117, 8.617, 15.172], [3.676, 5.69, 14.284], [9.988, 2.151, 13.185], [5.321, 5.918, 19.119], [0.304, 5.744, 17.114], [8.944, 6.353, 13.638], [9.748, 6.062, 15.458], [9.059, 9.002, 13.583]]}, "structure_after_r2SCAN": {"cell_angstrom": [10.5, 10.5, 30.0], "elements": "O O Si O O Si O O O O Si Si O Si O O Si Si Si O Si O O O Si Si O O O O Si Si O O O O Si O O O O O Si O Si Si O Si O O O O Si O O O O O O O O Si O Si Si Si O O Si O O O O O Hf O O O O O O Hf Hf Hf Hf O Hf Hf O O O O O O O Hf O Hf O O O O O O Hf O Hf Hf O O Hf O Hf O O O O O Hf Hf Hf O O Hf O O O Hf O O O Hf Hf O O Hf O O O O Hf Hf O O O O O O Gd O O O O O O Ta O O Ta Ta O Ta O O Gd Ta O O Ta O", "tags": "10011100110111100111001010010100011010000001010000110001011001111111010121122121211112211111222221211221122211222122111111112222111221221211222211111111111111111111111111", "positions_angstrom": [[7.904, 3.166, 12.496], [4.109, 6.675, 7.579], [1.584, 4.051, 8.102], [1.02, 9.678, 14.02], [4.86, 6.938, 10.934], [7.628, 3.677, 10.932], [2.352, 7.379, 5.826], [8.678, 5.124, 7.719], [4.062, 1.623, 10.423], [10.453, 0.149, 8.98], [1.629, 8.667, 6.546], [6.588, 2.907, 13.52], [9.236, 0.553, 18.614], [1.124, 9.522, 9.302], [5.069, 10.302, 14.86], [1.655, 8.47, 8.172], [7.398, 9.168, 8.635], [2.383, 5.633, 13.469], [5.212, 8.45, 11.539], [4.504, 4.261, 10.825], [3.836, 0.393, 6.404], [2.869, 3.189, 7.634], [0.388, 7.551, 15.117], [0.127, 3.354, 7.938], [1.041, 4.566, 11.082], [7.943, 5.652, 6.355], [7.91, 9.407, 5.535], [2.437, 10.172, 9.932], [6.96, 10.434, 7.715], [0.135, 8.921, 10.52], [5.672, 6.67, 7.999], [6.789, 10.482, 6.094], [5.194, 10.15, 5.854], [1.988, 7.251, 13.204], [4.097, 3.932, 18.778], [5.534, 3.272, 6.76], [1.718, 8.302, 14.478], [0.074, 8.82, 6.058], [6.182, 8.06, 8.694], [6.534, 6.389, 6.667], [7.602, 4.289, 5.483], [2.514, 9.981, 6.152], [3.943, 3.288, 6.405], [4.93, 9.622, 10.363], [9.007, 8.393, 6.261], [4.539, 8.823, 14.391], [3.984, 0.674, 8.009], [2.973, 6.073, 6.573], [8.116, 2.613, 7.386], [3.692, 1.853, 5.65], [9.567, 0.684, 11.603], [1.767, 4.226, 9.681], [9.042, 3.619, 8.234], [3.614, 4.779, 5.75], [7.008, 1.477, 5.45], [2.317, 4.966, 12.043], [8.846, 6.849, 5.708], [0.091, 5.854, 10.936], [5.275, 2.528, 12.639], [8.65, 8.45, 7.859], [5.913, 5.393, 8.967], [3.929, 0.228, 9.627], [8.05, 9.707, 10.007], [9.543, 10.27, 10.338], [5.006, 2.738, 11.048], [5.504, 5.5, 10.547], [6.954, 5.144, 11.236], [8.795, 3.585, 9.841], [7.038, 2.917, 6.22], [6.672, 8.248, 12.212], [1.665, 5.462, 7.324], [7.079, 1.637, 14.364], [0.424, 5.724, 24.357], [9.091, 7.45, 18.714], [7.94, 3.882, 20.167], [8.064, 7.465, 22.348], [5.344, 0.469, 22.544], [6.486, 2.663, 10.362], [8.108, 2.213, 24.303], [9.22, 9.215, 20.683], [0.419, 2.224, 24.362], [2.666, 7.303, 20.193], [10.357, 9.188, 18.831], [9.283, 2.163, 17.282], [10.368, 5.793, 18.881], [0.417, 9.226, 24.364], [6.816, 3.964, 23.93], [7.801, 7.5, 20.216], [6.72, 9.42, 20.158], [6.331, 7.397, 18.768], [1.025, 7.552, 19.166], [3.913, 7.403, 18.699], [8.064, 3.962, 22.345], [8.108, 9.21, 24.309], [5.343, 3.969, 22.54], [1.566, 7.475, 23.935], [0.094, 0.472, 22.546], [8.083, 0.559, 20.28], [2.814, 7.48, 22.348], [9.114, 2.248, 20.81], [6.764, 1.987, 19.86], [8.064, 0.461, 22.35], [5.343, 7.472, 22.542], [7.716, 9.444, 15.497], [2.785, 3.807, 20.254], [0.092, 7.474, 22.548], [4.228, 2.22, 22.829], [6.815, 7.465, 23.933], [0.108, 9.355, 16.955], [1.549, 5.343, 19.954], [1.564, 0.474, 23.938], [8.113, 5.709, 24.303], [9.479, 2.219, 22.832], [5.86, 10.195, 17.451], [5.667, 2.218, 24.357], [2.86, 9.226, 24.308], [0.308, 3.342, 11.796], [6.701, 5.684, 20.443], [5.452, 2.33, 18.292], [7.508, 7.666, 14.005], [9.83, 9.67, 15.203], [5.003, 2.722, 16.386], [4.078, 0.628, 18.861], [5.156, 9.121, 18.936], [2.815, 3.972, 22.344], [2.865, 5.724, 24.298], [2.862, 2.227, 24.306], [9.481, 5.718, 22.831], [9.205, 3.937, 18.616], [6.238, 4.192, 14.433], [4.042, 5.724, 20.643], [9.477, 9.221, 22.835], [6.813, 0.464, 23.935], [1.438, 9.994, 19.767], [5.671, 5.718, 24.354], [4.232, 5.721, 22.826], [0.724, 2.512, 17.28], [0.093, 3.969, 22.546], [9.209, 5.688, 20.663], [1.344, 2.33, 14.459], [1.569, 3.972, 23.933], [4.227, 9.222, 22.833], [5.666, 9.217, 24.361], [2.814, 0.478, 22.351], [8.255, 6.757, 15.85], [2.9, 4.16, 16.23], [6.514, 4.115, 18.63], [1.118, 5.141, 14.392], [10.362, 7.473, 12.231], [5.239, 5.641, 16.984], [1.692, 2.177, 19.986], [4.217, 8.858, 12.781], [9.609, 3.846, 15.442], [3.857, 9.173, 20.657], [9.458, 1.077, 15.557], [1.191, 3.542, 15.774], [4.07, 2.232, 20.826], [5.646, 7.724, 14.739], [2.79, 0.669, 20.266], [4.705, 4.488, 15.653], [7.235, 1.818, 17.139], [6.608, 0.401, 15.806], [3.139, 8.489, 15.197], [3.802, 5.456, 14.186], [9.954, 2.108, 13.205], [5.35, 5.673, 18.981], [0.302, 5.528, 16.974], [8.958, 6.187, 13.499], [9.735, 5.844, 15.297], [9.01, 8.837, 13.49]]}, "run_times": ["melt and quench of 2 cells with the learned potential PET-MAD, 64 runs (170 atoms): 2,797 to 6,468 s each on 4 vCPUs (AMD EPYC, Intel Xeon).", "r²SCAN relaxation in VASP, 127 runs (170 atoms): 1,144 to 11,300 s each on 16 vCPUs (AMD EPYC, Intel Xeon).", "HSE06 single point in VASP, 4 runs (170 atoms): 1,618 to 2,633 s each on 16 vCPUs (AMD EPYC)."]}